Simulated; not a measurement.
{"formula": "Pt4ZnAl3", "space_group": "I4/mmm", "property": "relaxed structure and formation energy", "method": {"name": "r²SCAN", "program": "our DFT code", "known_error": "On alloys and other crystals with few anions or none in our tests, it missed measured formation enthalpies by 0.05 eV per atom and volumes by 1.5% on average. Its competing phases and elements may have used any of our builds. Put on one zero, their energies agreed within 0.13 meV per atom in nine of ten, but about one magnetic run in fifty ended in another state."}, "notes": ["A learned potential took the relaxation's first steps, and DFT finished it. No distortion of lower symmetry was looked for, except any that an order of spins or orbitals brings, so the crystal may be unstable against one.", "The values with spin–orbit coupling rest on a further run, with no atom moved. All the others leave it out. In our tests on six compounds, our DFT code and VASP differed by 0.01 eV per atom on average in the coupling's effect on the formation energy.", "The hull is built from a list of measured and predicted phases of these elements, in the same method. Most of those were relaxed by a learned potential and then loosely by DFT, which in a few left the potential's cell as it was.", "In our tests the cohesive energies of 22 transition metals missed by 0.4 eV per atom on average, and a compound carries its elements' errors in proportion.", "The states at the Fermi level are averaged over about 0.1 eV.", "A label such as Al1 counts that element's sites, in the structure's order.", "The formation energy is relative to fcc Pt, hcp Zn and fcc Al.", "Our list of phases has no other structure of this formula, so none was compared."], "structure": {"cell": {"a": 4.004, "c": 14.262}, "sites": [["Pt", "8g", 0, 0.5, 0.1282], ["Zn", "2a", 0, 0, 0], ["Al", "2b", 0, 0, 0.5], ["Al", "4e", 0, 0, 0.2484]], "relaxed_in": "r²SCAN", "before_relaxation": {"source": "a calculated one from the Alexandria database", "space_group": "I4/mmm", "cell": {"a": 4.208, "c": 13.288}, "sites": [["Pt", "8g", 0, 0.5, 0.129], ["Zn", "2a", 0, 0, 0], ["Al", "2b", 0, 0, 0.5], ["Al", "4e", 0, 0, 0.2482]]}}, "values": {"formation_energy_eV_per_atom": -0.913, "energy_above_hull_meV_per_atom": 80, "cohesive_energy_eV_per_atom": 5.28, "band_gap_eV": 0.0, "states_at_fermi_level_per_eV_per_atom": 0.3, "unenhanced_sommerfeld_coefficient_mJ_per_K2_per_mol_of_atoms": 0.71, "density_g_per_cm3": 13.46, "volume_Å3_per_atom": 14.29, "magnetic_order": "none", "formation_energy_with_spin_orbit_eV_per_atom": -0.884, "band_gap_with_spin_orbit_eV": 0.0, "states_at_fermi_level_with_spin_orbit_per_eV_per_atom": 0.29, "dimensions_of_bonding": 3, "is_polar": false, "nearest_neighbours_Å": {"Pt–Al": 2.64, "Pt–Zn": 2.71}, "neighbours": {"Pt": "6 Al (2 at 2.64, 2 at 2.67 and 2 at 2.71 Å), 2 Zn at 2.71 Å and 4 Pt at 2.83 Å [cuboctahedron]", "Zn": "8 Pt at 2.71 Å and 4 Al at 2.83 Å [cuboctahedron]", "Al1": "8 Pt at 2.71 Å and 4 Zn at 2.83 Å [cuboctahedron]", "Al2": "8 Pt (4 at 2.64 and 4 at 2.67 Å) and 4 Al at 2.83 Å [cuboctahedron]"}, "lowest_mixture_of_other_formulas": [{"formula": "PtAl", "space_group": "P2_13", "share_of_atoms": 0.7, "formation_energy_eV_per_atom": -1.11, "structure_is_from": "the Materials Project"}, {"formula": "Pt6Zn5Al", "space_group": "Immm", "share_of_atoms": 0.3, "formation_energy_eV_per_atom": -0.721, "structure_is_from": "Alexandria"}], "energy_above_that_mixture_meV_per_atom": 80}, "notes_on_the_results": {"notes": ["No lower state came from starting with parallel spins."]}, "run_times": {"relaxation_and_ground_state": ["The learned potential PET-MAD, first guess at the structure, which DFT may not use (8 atoms): 13 s on 4 vCPUs (AMD EPYC).", "Our DFT code, r²SCAN single point, 5 runs (8 atoms): from 7 s (400 k-points, light settings) to 12 s (800 k-points) on 4 vCPUs (AMD EPYC), summing to 46 s.", "Our DFT code, r²SCAN relaxation (8 atoms, 400 k-points, 7 steps): 19 s on 4 vCPUs (AMD EPYC).", "Our DFT code, r²SCAN relaxation (8 atoms, 800 k-points, 4 steps): 6 s on 16 vCPUs (AMD EPYC).", "Our DFT code, r²SCAN single point with band energies (8 atoms, 400 k-points, bands at 172 k-points): 17 s on 4 vCPUs (AMD EPYC).", "Our DFT code, r²SCAN single point with density of states (8 atoms, 147 k-points, 1,176-point k-mesh for the density of states): 11 s on 4 vCPUs (AMD EPYC).", "Our DFT code, r²SCAN+SOC single point with density of states (8 atoms, 147 k-points, 1,176-point k-mesh for the density of states): 12 s on 16 vCPUs (AMD EPYC).", "Together these used 12 vCPU-minutes."]}}